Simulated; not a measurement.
{"formula": "BaRu3O12", "space_group": "R3c", "property": "electric field gradients and quadrupole couplings", "method": {"name": "r²SCAN", "program": "dft", "known_error": "In our tests on 74 crystals, none a known magnet or with a U, 83 quadrupole couplings lay typically 10% from the measured ones, but small ones can be far off, and in four salts with nearly degenerate d orbitals Fe's Mössbauer splittings were mostly 1.6 to 3 times too large."}, "notes": ["The gradients are for atoms at rest. Vzz is the tensor's principal value of largest size. A coupling is the size of eQVzz/h, for the isotope's tabulated quadrupole moment Q (Stone, IAEA, INDC(NDS)-0833, 2021). A site's number counts its element's sites in the structure's order.", "The gradients are those of the magnetic state, whose order, uneven filling of the orbitals or slight distortion can give a site a gradient or an asymmetry that the structure's symmetry forbids. Where it makes a site's atoms differ, the largest is given. An NQR line leaves out the hyperfine field of that order, which would split it.", "The remaining notes are on the crystal's structure and ground state.", "Without a U, r²SCAN can turn an insulating oxide or halide with moments into a metal.", "r²SCAN can give a metal moments that are too large, or that the real one lacks, and can choose the wrong order."], "caution": "Some of these results are doubtful; see the notes after them.", "structure": {"cell": {"a": 8.869, "c": 31.232}, "sites": [["Ba", "6a", 0, 0, 0], ["Ru", "18b", 0.01, 0.318, 0.1051], ["O", "18b", 0.0273, 0.4727, 0.8175], ["O", "18b", 0.0686, 0.2346, 0.0629], ["O", "18b", 0.0915, 0.5375, 0.0978], ["O", "18b", 0.093, 0.5397, 0.4468]], "relaxed_in": "r²SCAN", "starting_structure": "a calculated one from the Alexandria database"}, "values": {"sites": {"Ba": {"Vzz_1e21_V_per_m2": -7.14, "asymmetry": 0.0, "isotope": "137Ba", "quadrupole_coupling_size_MHz": 40.8, "highest_NQR_line_MHz": 20.4}, "Ru": {"Vzz_1e21_V_per_m2": -10.3, "asymmetry": 0.47, "isotope": "101Ru", "quadrupole_coupling_size_MHz": 114, "highest_NQR_line_MHz": 32.9}, "O1": {"Vzz_1e21_V_per_m2": 7.37, "asymmetry": 0.54, "Vzz_axis": "towards a neighbouring Ru", "isotope": "17O", "quadrupole_coupling_size_MHz": 4.56, "highest_NQR_line_MHz": 1.3}, "O2": {"Vzz_1e21_V_per_m2": 6.59, "asymmetry": 0.93, "Vzz_axis": "towards a neighbouring Ru", "isotope": "17O", "quadrupole_coupling_size_MHz": 4.08, "highest_NQR_line_MHz": 1.09}, "O3": {"Vzz_1e21_V_per_m2": 7.36, "asymmetry": 0.47, "Vzz_axis": "towards a neighbouring Ru", "isotope": "17O", "quadrupole_coupling_size_MHz": 4.55, "highest_NQR_line_MHz": 1.31}, "O4": {"Vzz_1e21_V_per_m2": 5.71, "asymmetry": 0.96, "Vzz_axis": "towards a neighbouring Ru", "isotope": "17O", "quadrupole_coupling_size_MHz": 3.53, "highest_NQR_line_MHz": 0.941}}}, "ground_state": {"method": "r²SCAN", "program": "dft", "energy_above_hull_meV_per_atom": 123, "magnetic_order": "ferromagnetic", "kind_of_order_is_decided_in_this_method": false}, "notes_on_the_results": {"notes": ["By Löwdin's projections, O1's p orbital along the axis of Vzz holds 1.41 electrons, and the two across it 1.62 each on average; O2's p orbital along the axis of Vzz holds 1.43 electrons, and the two across it 1.63 each on average; O3's p orbital along the axis of Vzz holds 1.41 electrons, and the two across it 1.61 each on average. These counts move charge from anions to cations, so they compare only between sites with like neighbours, and to about 0.03 electron. In our tests such counts followed large changes of a gradient, but not always those of about 10%.", "At Ba and Ru, a coarser mesh of k-points may change the gradient by up to a quarter, or by 0.04 × 10²¹ V/m² where it is small.", "Where the asymmetry is near 1, Vzz's sign and axis say little.", "The remaining notes are on the crystal's structure and ground state.", "The magnetic order is undecided, since the lowest states are too close to rank with confidence.", "The ground state's Fermi level lies about 0.1 eV above a gap of about 2.6 eV, with 4 electrons between them for every 32 atoms."]}, "run_times": {"this_property": ["r²SCAN single point with electric field gradients, 2 runs (32 atoms, spin-polarised): 70 s (108 k-points) and 1.7 min (196 k-points) on 16 vCPUs (AMD EPYC).", "r²SCAN single point (32 atoms, 196 k-points, spin-polarised): 2.5 min on 16 vCPUs (AMD EPYC).", "Together these used 85 vCPU-minutes."]}}